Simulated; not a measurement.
{"formula": "La2O2Te", "space_group": "I4/mmm", "property": "an insulator's gap by GW with its levels iterated, and r²SCAN's screening held", "method": {"name": "evGW₀, starting from the crystal as relaxed in r²SCAN", "program": "VASP 6.6.1; our DFT code", "as_run": ["evGW₀, by VASP on top of our DFT code's G₀W₀, on the structure that r²SCAN relaxed in our DFT code, without spin–orbit coupling or phonons. The levels in G are iterated, while the orbitals and the screening stay r²SCAN's."], "by_quantity": ["band gap, least direct gap: evGW₀"], "in_general": "The quasiparticle levels are put back into the Green's function until they reproduce themselves, while the orbitals and the screening stay r²SCAN's. That suits s and p semiconductors, and fails where r²SCAN's bands are poor. Spin–orbit coupling and phonons are left out. On nine simple solids it missed measured gaps, with phonons' effect removed, by 0.1 eV on average and 0.4 at worst. Our DFT code calculates the first step and VASP the further cycles. Our own scripts extrapolate the first step in plane waves and k-points, add the cycles' change, and interpolate onto denser bands."}, "notes": ["evGW₀, by VASP on top of our DFT code's G₀W₀, on the structure that r²SCAN relaxed in our DFT code, without spin–orbit coupling or phonons. The levels in G are iterated, while the orbitals and the screening stay r²SCAN's."], "structure": {"cell": {"a": 4.131, "c": 13.159}, "sites": [["La", "4e", 0, 0, 0.3409], ["O", "4d", 0, 0.5, 0.25], ["Te", "2a", 0, 0, 0]], "relaxed_in": "r²SCAN", "starting_structure": "a measured one from the Crystallography Open Database"}, "values": {"band_gap_by_evGW₀_in_eV": 3.54, "least_direct_gap_by_evGW₀_in_eV": 4.26}, "notes_on_the_results": {"notes": ["Band gap by evGW₀: 3.54 eV, indirect, from a point near k = (0.3, 0, 0) to the zone-boundary point k = (0.5, 0.5, 0). The least direct gap is 4.26 eV, at the zone-boundary point k = (0, 0, 1). In r²SCAN the conduction-band bottom lies elsewhere, at the zone-boundary point k = (0, 0, 1). Here k is in the reciprocal axes of the conventional cell.", "Between the two edge states r²SCAN gives a gap of 2.55 eV, one step of GW from it gives 3.35 and evGW₀ gives 3.54.", "One step keeps only the share Z of the correction, 0.79 at the top and 0.80 at the bottom, and iterating the levels restores part of the rest.", "Convergence: the first step is our DFT code's, extrapolated in its k-mesh and basis, with a remainder that is fitted to higher cutoffs in small cells. What the cycles add to it is VASP's, on 32 k-points with the screening cut off at 100 eV. The numerical error is about ±0.08 eV, its largest part from the first step's extrapolations.", "Spin–orbit coupling narrows r²SCAN's gap by 0.19 eV, which isn't included."], "on_the_method": {"caveats": ["The numerical error is about ±0.08 eV, its largest part from the first step's extrapolations."], "uncertainty_of_the_calculation": {"band gap": "0.08 eV"}}}, "run_times": {"this_calculation": ["Our DFT code, G₀W₀@r²SCAN quasiparticle energies with their ground state, 6 runs (5 atoms): from 19 s (2×2×2 k-mesh, 280 bands, 100 eV screening cutoff) to 2.4 min (2×2×2 k-mesh, 1,094 bands, 260 eV screening cutoff) on 4 vCPUs (Intel Xeon), summing to 6.1 min.", "Our DFT code, r²SCAN single point with band energies (5 atoms, 100 k-points, bands at 10 k-points): 13 s on 4 vCPUs (Intel Xeon).", "Our DFT code, r²SCAN+SOC single point with band energies (5 atoms, 100 k-points, with a search for the band edges over many further k-points): 7 s on 16 vCPUs (Intel Xeon)."]}}